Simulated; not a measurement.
{"formula": "Ti3TaN2", "space_group": "Cmcm", "property": "relaxed structure and formation energy", "method": {"name": "r²SCAN", "program": "dft", "known_error": "On compounds other than oxides and halides in our tests, it missed measured formation enthalpies by 0.06 eV per atom and volumes by 1.6% on average. Its competing phases and elements may have used one too. Put on one zero, their energies agreed within 0.13 meV per atom in nine of ten, but about one magnetic run in fifty ended in another state."}, "notes": ["A learned potential took the relaxation's first steps, and DFT finished it. No distortion of lower symmetry was looked for, except any that an order of spins or orbitals brings, so the crystal may be unstable against one.", "The values with spin–orbit coupling rest on a further run, with no atom moved. All the others leave it out.", "The hull is built from a list of measured and predicted phases of these elements, in the same method. Most of those were relaxed by a learned potential and then loosely by DFT, which in a few left the potential's cell as it was.", "In our tests the cohesive energies of 22 transition metals missed by 0.4 eV per atom on average, and a compound carries its elements' errors in proportion.", "The states at the Fermi level are averaged over about 0.1 eV.", "A label such as Ti1 counts that element's sites, in the structure's order.", "The formation energy is relative to ω-Ti (lower in r²SCAN than its usual form), bcc Ta and N₂ molecules.", "Our list of phases has no other structure of this formula, so none was compared."], "structure": {"cell": {"a": 6.987, "b": 7.094, "c": 6.086}, "sites": [["Ti", "4c", 0, 0.2078, 0.25], ["Ti", "8e", 0.2976, 0, 0], ["Ta", "4c", 0, 0.795, 0.25], ["N", "4a", 0, 0, 0], ["N", "4c", 0, 0.4983, 0.25]], "relaxed_in": "r²SCAN", "before_relaxation": {"source": "a calculated one from the Alexandria database", "space_group": "Cmcm", "cell": {"a": 7.034, "b": 7.118, "c": 6.114}, "sites": [["Ti", "4c", 0, 0.2074, 0.25], ["Ti", "8e", 0.2973, 0, 0], ["Ta", "4c", 0, 0.7951, 0.25], ["N", "4a", 0, 0, 0], ["N", "4c", 0, 0.4981, 0.25]]}}, "values": {"formation_energy_eV_per_atom": -1.334, "energy_above_hull_meV_per_atom": 64, "cohesive_energy_eV_per_atom": 6.6, "band_gap_eV": 0.0, "states_at_fermi_level_per_eV_per_atom": 0.4, "unenhanced_sommerfeld_coefficient_mJ_per_K2_per_mol_of_atoms": 0.95, "density_g_per_cm3": 7.76, "volume_Å3_per_atom": 12.57, "magnetic_order": "none", "formation_energy_with_spin_orbit_eV_per_atom": -1.333, "band_gap_with_spin_orbit_eV": 0.0, "states_at_fermi_level_with_spin_orbit_per_eV_per_atom": 0.41, "dimensions_of_bonding": 3, "is_polar": false, "nearest_neighbours_Å": {"Ti–N": 2.06, "Ta–N": 2.1}, "neighbours": {"Ti1": "3 N (1 at 2.06 and 2 at 2.12 Å), 5 Ta (1 at 2.93, 2 at 3.04 and 2 at 3.55 Å) and 8 Ti (4 at 2.93 and 4 at 2.97 Å)", "Ti2": "3 N at 2.08 Å, 7 Ti at 2.83 to 3.04 Å and 4 Ta (2 at 2.95 and 2 at 2.96 Å)", "Ta": "3 N at 2.10 Å and 13 Ti (11 at 2.93 to 3.04 and 2 at 3.55 Å)", "N1": "4 Ti (2 at 2.08 and 2 at 2.12 Å) and 2 Ta at 2.10 Å [NTi₄Ta₂ octahedron]", "N2": "5 Ti (1 at 2.06 and 4 at 2.08 Å) and 1 Ta at 2.10 Å [NTi₅Ta octahedron, angles 86 to 94°]"}, "lowest_mixture_of_other_formulas": [{"formula": "Ti6N5", "space_group": "C2/m", "share_of_atoms": 0.458, "formation_energy_eV_per_atom": -1.854, "structure_is_from": "Alexandria"}, {"formula": "Ti2N", "space_group": "P4_2/mnm", "share_of_atoms": 0.375, "formation_energy_eV_per_atom": -1.458, "structure_is_from": "the Materials Project"}, {"formula": "Ta", "space_group": "P-42_1m", "share_of_atoms": 0.167, "formation_energy_eV_per_atom": -0.01, "lies_below_the_elements_reference": true, "structure_is_from": "the Materials Project"}], "energy_above_that_mixture_meV_per_atom": 64}, "notes_on_the_results": {"notes": ["No lower state came from starting with parallel spins."]}, "run_times": {"relaxation_and_ground_state": ["The learned potential PET-MAD, first guess at the structure, which DFT may not use (12 atoms): 12 s on 4 vCPUs (AMD EPYC).", "r²SCAN single point, 5 runs (12 atoms): from 5 s (200 k-points, light settings) to 25 s (576 k-points) on 4 vCPUs, summing to 67 s.", "r²SCAN relaxation, 2 runs (12 atoms, 5 steps): 18 s (256 k-points) and 33 s (576 k-points) on 4 vCPUs (AMD EPYC).", "r²SCAN single point with band energies (12 atoms, 288 k-points, bands at 244 k-points): 24 s on 4 vCPUs (AMD EPYC 9R45).", "r²SCAN single point with density of states (12 atoms, 180 k-points, 1,440-point k-mesh for the density of states): 12 s on 4 vCPUs (AMD EPYC 9R45).", "r²SCAN+SOC single point with density of states (12 atoms, 180 k-points, 1,440-point k-mesh for the density of states): 60 s on 16 vCPUs (AMD EPYC).", "Together these used 27 vCPU-minutes."]}}